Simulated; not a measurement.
{"formula": "ZnAl4S7", "space_group": "Pmn2_1", "property": "orbital make-up of the electronic states", "method": {"name": "r²SCAN+rVV10, with Löwdin's projections of the states", "program": "our DFT code", "known_error": "In our tests on 61 crystals, our DFT code and VASP agreed within 0.05 eV on a centre and 1 point on a share nine times in ten, but another choice of orbitals often changes a share by 10 to 60% of itself, and typically moves a centre by 0.1 eV, or by 0.3 for an early metal's d and 0.7 for a metal's p."}, "notes": ["Our DFT code projects the states on free atoms' orbitals, made orthogonal by Löwdin's method, and our own script averages over energy, so counts and shares are approximate.", "A shell's centre is the mean energy of the middle 80% of its filled states, over all its element's atoms, and its marks are the means around their 10% and 90% points. Its count includes its share of the bonds, so a formally empty shell has one too.", "In our tests against measurement (in arXiv:1505.05245 and arXiv:2007.11150), r²SCAN put the d states of Zn and Cd 1.6 to 3.2 eV too high.", "Energies are from the valence-band top, and states are counted down to −17 eV. A shell may have gaps between its marks, so its centre is a mean and needn't be a level. Weight in a distant band can pull a mark far out, and the centre too.", "The shares of the highest filled and the lowest empty state are means over any states that are degenerate with them. Those within 0.3 eV can differ, since a flatter band nearby can outweigh that state.", "The remaining notes are on the crystal's structure and ground state.", "The gap in r²SCAN+rVV10 is typically 20 to 30% too narrow, by our tests."], "caution": "Some of these results are doubtful; see the notes after them.", "values": {"filled_shells": {"Zn 3d": {"electrons_per_atom": 10.0, "centre_eV": -6.6, "lower_mark_eV": -6.8, "upper_mark_eV": -5.8}, "Al 3p": {"electrons_per_atom": 1.6, "centre_eV": null, "lower_mark_eV": null, "upper_mark_eV": -1.7}, "S 3p": {"electrons_per_atom": 4.8, "centre_eV": -2.38, "lower_mark_eV": -5.1, "upper_mark_eV": -0.5}}, "shares_within_0.3_eV_of_the_valence_band_top_percent": {"S 3p": 92, "Al 3p": 4, "the rest": 4}, "shares_within_0.3_eV_of_the_conduction_band_bottom_percent": {"Al 3p": 23, "S 3p": 12, "the rest": 64}, "shares_of_the_highest_filled_state_percent": {"S 3p": 95, "Al 3p": 2, "the rest": 3}, "shares_of_the_lowest_empty_state_percent": {"Al 3p": 28, "S 3p": 10, "the rest": 61}}, "structure": {"cell": {"a": 14.886, "b": 6.386, "c": 6.079}, "sites": [["Zn", "2a", 0, 0.2528, 0], ["Al", "4b", 0.1247, 0.3486, 0.4617], ["Al", "4b", 0.2431, 0.8255, 0.4611], ["S", "2a", 0, 0.166, 0.3577], ["S", "4b", 0.1219, 0.6708, 0.3404], ["S", "4b", 0.1299, 0.3292, 0.8344], ["S", "4b", 0.2473, 0.1646, 0.3388]], "relaxed_in": "r²SCAN+rVV10", "starting_structure": "a calculated one from the Materials Project"}, "ground_state": {"method": "r²SCAN+rVV10", "program": "our DFT code", "energy_above_hull_meV_per_atom": 102, "magnetic_order": "none"}, "notes_on_the_results": {"notes": ["Part of Al 3p lies far down, among the s bands, which pull its lower mark down to −12.9 eV, and can pull its centre too, which comes out at −6.24 eV, so neither is given as a value.", "The rest of the states lies in shells that aren't named, such as most elements' outer s, or in no orbital, as between the atoms. At the conduction-band bottom it is so large that the named shells are a poor description. Most metals' empty p shells aren't projected on, so their neighbours' counts and shares take in part of that weight."]}, "run_times": {"this_property": ["Our DFT code, r²SCAN+rVV10 single point with density of states (24 atoms, 48 k-points, 324-point k-mesh for the density of states): 74 s on 16 vCPUs (AMD EPYC)."]}}